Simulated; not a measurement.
{"formula": "Ba3In2TeO9", "space_group": "Immm", "property": "spin–orbit splittings at the band edges", "method": {"name": "r²SCAN with spin–orbit coupling", "program": "dft", "known_error": "In our tests on 11 semiconductors with no atom heavier than tellurium, r²SCAN's split-off energies were typically 5% under the measured ones (in Carrier and Wei, arXiv:cond-mat/0403409), while its gaps are usually too narrow, and its spin splittings have had only one test against measurement (Sakano et al., arXiv:1205.3005)."}, "notes": ["The bands, and so the gap, were made self-consistent with spin–orbit coupling, with no atom moved.", "The crystal has an inversion, which with time reversal keeps every level twofold, so no band's spins are split.", "The remaining notes are on the crystal's structure and ground state.", "The gap of an oxide of Zn, Cd, In or tetravalent Sn in r²SCAN is often half the real one."], "values": {"r²SCAN_gap_without_the_coupling_eV": 1.12, "r²SCAN_gap_with_the_coupling_eV": 1.12, "valence_top_at": "Γ", "conduction_bottom_at": "Γ", "valence_spin_splitting_meV": 0, "valence_spin_splitting_coefficient_α_eV_Å": 0, "conduction_spin_splitting_meV": 0, "conduction_spin_splitting_coefficient_α_eV_Å": 0}, "structure": {"cell": {"a": 5.899, "b": 8.343, "c": 17.714}, "sites": [["Ba", "4g", 0, 0.2367, 0], ["Ba", "8l", 0, 0.2575, 0.3388], ["In", "2b", 0, 0.5, 0.5], ["In", "2c", 0.5, 0.5, 0], ["In", "4i", 0, 0, 0.1688], ["Te", "4j", 0.5, 0, 0.3321], ["O", "4h", 0, 0.2411, 0.5], ["O", "8l", 0, 0.2684, 0.1704], ["O", "8m", 0.2494, 0, 0.0868], ["O", "8m", 0.2647, 0, 0.2551], ["O", "8m", 0.2694, 0, 0.4091]], "relaxed_in": "r²SCAN", "starting_structure": "a guess, made by putting other elements into another crystal's structure, and relaxing or resizing it with learned potentials"}, "ground_state": {"method": "r²SCAN", "program": "dft", "energy_above_hull_meV_per_atom": 0, "magnetic_order": "none"}, "notes_on_the_results": {"notes": ["Without the coupling, neither edge is a threefold level that lies clear of the other bands, so no split-off energy is given."]}, "run_times": {"this_property": ["r²SCAN+SOC single point with band energies (30 atoms, 24 k-points, with a search for the band edges over many further k-points): 43 s on 16 vCPUs (AMD EPYC)."]}}